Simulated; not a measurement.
{"formula": "PbBrF", "space_group": "P4/nmm", "property": "the elastic constants, and the bulk, shear and Young's moduli", "method": {"name": "small strains, starting from the crystal as relaxed in MS2", "program": "VASP 6.6.1", "run_in": "MS2", "as_run": ["VASP strained the relaxed crystal, in MS2."], "by_quantity": ["bulk modulus: MS2, Hill's mean"], "in_general": "The cell is strained slightly along each independent direction, its atoms are relaxed, and the elastic constants are read from the stresses, in the ground state's own method and magnetic order. The moduli are Hill's means for a dense polycrystal at 0 K. They say how a perfect crystal gives at first, and nothing of when it yields or breaks. Our DFT code, VASP or ABINIT gives the forces and stresses, and our own scripts fit the constants to them. Outside our DFT code they also relax the atoms, and they correct VASP's stress for its cutoff."}, "notes": ["VASP strained the relaxed crystal, in MS2."], "caution": "Some of these results are doubtful; see the notes after them.", "structure": {"origin_choice": 2, "cell": {"a": 4.154, "c": 7.698}, "sites": [["Pb", "2c", 0.25, 0.25, 0.1898], ["Br", "2c", 0.25, 0.25, 0.6523], ["F", "2a", 0.75, 0.25, 0]], "relaxed_in": "MS2", "starting_structure": "a measured one from the Crystallography Open Database"}, "values": {"bulk_modulus_in_GPa": 37, "shear_modulus_in_GPa": 16, "Young's_modulus_in_GPa": 42}, "notes_on_the_results": {"notes": ["Elastic constants in GPa (atoms relaxed under strains of about 1%, x along a and y in the plane of a and b): C₁₁ = 76.0, C₁₂ = 40.9, C₁₃ = 32.2, C₃₃ = 30.6, C₄₄ = 19.3, C₆₆ = 29.8.", "A polycrystal, by Hill's mean: bulk modulus 37.1 GPa, shear modulus 16.2 GPa, Young's modulus 42.4 GPa, Poisson's ratio 0.31. The crystal is so anisotropic that the mean is only a rough guide, since Reuss's and Voigt's bounds put the bulk modulus between 30.5 and 43.7 GPa and the shear modulus between 13.5 and 18.8 GPa."]}, "run_times": {"this_calculation": ["The learned potential PET-OMat, finite-difference Hessian to precondition DFT's relaxation, 5 runs (6 atoms): 11 to 13 s each on 4 vCPUs (AMD EPYC), summing to 62 s.", "VASP, MS2 relaxation in a fixed cell for the elastic constants, 2 runs (6 atoms, 128 k-points): 2.5 min (4 steps) and 3.4 min (5 steps) on 16 vCPUs (AMD EPYC).", "VASP, MS2 relaxation in a fixed cell for the elastic constants, 3 runs (6 atoms, 128 k-points): from 98 s (2 steps) to 3.5 min (3 steps) on 4 vCPUs (AMD EPYC), summing to 8.2 min.", "Together these used 2.2 vCPU-hours."]}}